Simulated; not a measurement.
{"material": "amorphous Na₂Si₂O₅", "defect": "V in place of Si", "method": "These results are calculated by density functional theory, in the hybrid HSE06 unless a key names another functional. The film is modelled by 6 periodic cells, with no surface, which were chosen from 8 for a low energy, a wide gap and few dangling bonds. First the learned potential PET-MAD-S 1.6 quenched them from the melt at about 70 K/ps, with springs to keep hot anions from pairing. r²SCAN then aged each by keeping whichever of over 100 local disturbances lowered it, and r²SCAN+rVV10 relaxed it to zero stress. Plain r²SCAN then relaxed its atoms once more. Each site is a random Si atom of a cell. The film only relaxes about the defect, and isn't melted or annealed with it, so an impurity that was there during growth may be bonded otherwise. Our plane-wave PAW DFT code relaxed each charge at fixed volume and spin, first in r²SCAN (500 eV) from distorted starts and from the neighbouring charges' structures, and then in HSE06 (450 eV) from the best of those, at the k-point (¼, ¼, ¼), with Γ too for the band edges. Spin–orbit coupling and zero-point motion are left out. Charged cells have Kumagai and Oba's correction, and vertical levels that of Gake et al., both in our own code, with the film's dielectric constants from perturbation theory in r²SCAN, at Γ in one to three of its cells.", "known_error": "In our tests, mostly on vacancies, H and main-group guests in oxides and nitrides, a site's thermodynamic level in HSE06 moved by 0.05 eV in VASP at the same structures (root mean square), by 0.2 in a cell four times as large, and by 0.2 with 60% more starts, which moved a mean of six sites by 0.1. Most hardly moved, and a few by 1 eV or more. Those starts moved HSE06's vertical levels by 0.4 eV, and formation energies in both HSE06 and r²SCAN by 0.2, apart from two sites in Si₃N₄. Where we compared them, HSE06's gaps of such cells lay from about 1.5 eV under measured ones (SiO₂ and AlN) to about 1 over (Nb₂O₅), so whether a level near an edge is in a real film's gap isn't settled.", "check_against_measurements": "In HSE06, eleven vertical levels in amorphous oxides were 0.9 eV from measured absorption, photoemission and detrapping energies (root mean square), which misses our bar of 0.6, though an absorption also has the attraction that these leave out. The error in a change was 1.2 eV, against 2.1 for predicting none. HSE06's thermodynamic levels in two silicate glasses failed against redox potentials in melts: under 80% of pairs were in order, and changes were worse than predicting none. A melt compensates each charge and these cells don't, and the errors follow the defect's charge, by about 1 eV for each unit.", "warnings": ["Some of these results are doubtful; see the notes after them."], "definitions": "A level is the Fermi level at which two relaxed charges are equal in energy, whatever barrier lies between them. A vertical level keeps the atoms of its first charge, and has no attraction between electron and hole. Each method's edges are its own highest filled and lowest empty levels of the same cell with nothing added. They can be tail states, and they and the film's own traps can lie on the miscoordinated atoms that a fast quench leaves. U is the level at which a charge gains an electron less that at which it loses one. It is given only at sites where every carrier is on or beside the defect, and the spin on the V changes in both steps with no bond between anions made or broken, so its mean needn't be the difference of the mean levels. A carrier counts as spread if under about half of it lies in a sphere of 15 atoms' volume. So small a cell can't hold a shallow, hydrogen-like state. A state with no unpaired electron is spin-restricted. Each method has its own state of each charge, which is the lowest that it found, except that one with a spread carrier has to be 0.7 eV lower to count, and one with a carrier trapped elsewhere 0.5 eV. Charges that weren't tried can be lower, as the film itself can trap further carriers. A bond is any contact within 0.45 Å of the covalent radii's sum that no third atom bridges at over 80°. Formation energies have the Fermi level at the method's own valence edge, and exchange atoms with bcc V and Si. They leave out what the glass itself gained, where undoing the defect shows a gain. If the V held all the change, its formal valence would be the charge plus 4. An atom's spin or share is that in its Voronoi cell.", "charges_tried": ["+1", "0", "−1", "−2"], "site": "2 of 6", "place_angstrom": [9.02, 5.98, 3.24], "bonds_of_the_Si_that_was_there_in_r2scan": "O at 1.61, O at 1.62, O at 1.62, O at 1.64 Å", "the_host_cells_atoms_by_number_of_bonds_in_r2scan": {"Na": {"3": 1, "4": 2, "5": 10, "6": 8, "7": 1, "8": 2}, "O": {"2": 7, "3": 24, "4": 22, "5": 6, "6": 1}, "Si": {"4": 24}}, "structure_before_relaxing_made_from_the_r2scan_host": {"lattice_angstrom": [[10.589, -0.218, 0.192], [-0.207, 11.589, 0.108], [0.203, 0.111, 12.013]], "positions_angstrom": {"Na1": [7.63, 2.63, 9.04], "Na2": [1.28, 5.92, 12.52], "Na3": [9.73, 9.2, 6.45], "Na4": [4.71, 7.8, 6.11], "Na5": [3.9, 10.89, 1.09], "Na6": [6.11, 7.22, 3.05], "Na7": [7.32, 7.64, 7.74], "Na8": [10.14, 3.08, 7.46], "Na9": [3.55, 5.18, 3.94], "Na10": [4.49, 3.55, 10.03], "Na11": [-0.04, -0.56, 8.69], "Na12": [2.66, 6.22, 9.06], "Na13": [10.34, 0.26, 1.54], "Na14": [6.35, 6.06, 10.46], "Na15": [8.47, 9.91, -0.77], "Na16": [1.12, 0.58, 6.24], "Na17": [0.13, 6.3, 6.64], "Na18": [10.03, 1.75, 10.68], "Na19": [1.95, 9.07, 9.45], "Na20": [0.63, -2.42, -0.08], "Na21": [10.51, 3.63, 4.71], "Na22": [2.72, 2.53, 1.8], "Na23": [6.07, 3.47, 3.04], "Na24": [7.09, 10.7, 7.96], "O25": [6.88, 3.52, 5.14], "O26": [8.97, 4.7, 6.29], "O27": [8.69, 7.25, 2.3], "O28": [9.5, 3.69, 9.56], "O29": [9.94, 1.62, 5.39], "O30": [3.19, 9.87, 3.09], "O31": [9.52, 7.58, 7.89], "O32": [2.31, 2.01, 10.47], "O33": [8.55, 6.33, 10.06], "O34": [9.19, 9.74, 1.45], "O35": [4.8, 10.33, 9.08], "O36": [2.68, 4.79, 1.67], "O37": [4.0, 2.84, 3.66], "O38": [3.38, 9.64, 5.76], "O39": [2.21, 0.61, 0.86], "O40": [1.22, 10.08, 7.29], "O41": [10.0, 8.9, 3.87], "O42": [6.77, 9.18, 6.07], "O43": [9.12, 11.16, 7.12], "O44": [3.33, 0.87, 8.36], "O45": [10.87, 6.03, 9.72], "O46": [6.66, 3.73, 10.69], "O47": [3.83, 8.18, 1.29], "O48": [-0.37, 8.85, 10.09], "O49": [1.34, 4.55, 6.21], "O50": [9.85, 2.36, 1.01], "O51": [5.23, 1.54, 5.68], "O52": [5.95, 10.62, 11.44], "O53": [4.0, 7.47, 3.92], "O54": [2.32, 7.65, 11.35], "O55": [4.0, 4.69, 6.37], "O56": [0.61, -0.02, 11.02], "O57": [6.42, 5.73, 6.49], "O58": [4.94, 5.55, 8.74], "O59": [10.33, 6.32, 4.16], "O60": [2.7, 7.83, 7.53], "O61": [6.31, 1.39, 0.26], "O62": [4.77, 3.45, 0.67], "O63": [7.71, 5.8, 4.2], "O64": [5.37, 10.6, 4.28], "O65": [1.6, 7.87, 2.7], "O66": [2.75, 2.36, 5.96], "O67": [3.27, 0.37, 4.45], "O68": [9.41, 4.61, 2.48], "O69": [9.77, 4.9, 11.94], "O70": [0.74, 1.62, 8.29], "O71": [5.94, 3.35, 7.55], "O72": [2.71, 3.46, 8.32], "O73": [4.24, 5.93, -0.13], "O74": [3.23, -0.43, 10.65], "O75": [7.06, 9.03, 9.55], "O76": [7.4, 9.21, 3.46], "O77": [5.37, 1.11, 9.97], "O78": [8.02, 0.57, 10.18], "O79": [1.17, 8.23, 5.38], "O80": [5.25, 5.4, 2.31], "O81": [7.44, 3.58, 1.16], "O82": [7.62, 1.51, 6.79], "O83": [7.78, 11.42, 4.86], "O84": [4.85, 8.3, 10.82], "Si85": [2.11, 8.97, 6.6], "Si86": [0.54, 7.97, 3.93], "Si87": [2.04, 0.58, 11.35], "Si88": [2.63, 3.82, 6.69], "Si89": [2.16, 1.97, 8.82], "Si90": [5.29, 4.87, 7.38], "Si91": [3.82, 7.57, 11.84], "Si92": [3.84, 1.84, 4.86], "Si93": [3.77, 10.51, 4.47], "Si94": [6.63, 0.58, 10.94], "Si95": [8.81, 8.88, 2.7], "Si96": [7.6, 4.95, 5.61], "Si97": [4.21, 0.08, 9.45], "Si98": [6.85, 10.09, 4.77], "Si99": [9.08, 3.72, 1.1], "Si100": [9.62, 5.06, 10.29], "Si101": [9.78, 7.36, 9.44], "Si102": [6.42, 2.43, 6.26], "Si103": [5.73, 9.5, 10.21], "Si104": [3.21, 8.24, 2.81], "Si105": [8.64, 12.22, 6.05], "Si106": [6.28, 3.05, 0.12], "Si107": [4.21, 4.94, 1.22], "V108": [9.02, 5.98, 3.24]}}, "gap_in_hse06_ev": 5.28, "gap_in_r2scan_ev": 4.19, "levels": [{"charges": "+1/0", "above_valence_edge_in_hse06_ev": 0.89, "below_conduction_edge_in_hse06_ev": 4.4, "above_valence_edge_in_r2scan_ev": 0.54}, {"charges": "0/−1", "above_valence_edge_in_hse06_ev": 2.6, "below_conduction_edge_in_hse06_ev": 2.69, "above_valence_edge_in_r2scan_ev": 2.06}, {"charges": "−1/−2", "above_valence_edge_in_hse06_ev": 5.19, "below_conduction_edge_in_hse06_ev": 0.1, "above_valence_edge_in_r2scan_ev": 4.37}], "vertical_levels": [{"from_charge": "+1", "to_charge": "0", "above_valence_edge_in_hse06_ev": 2.25, "below_conduction_edge_in_hse06_ev": 3.04}, {"from_charge": "0", "to_charge": "+1", "above_valence_edge_in_hse06_ev": -0.39, "below_conduction_edge_in_hse06_ev": 5.67, "notes_on_hse06": ["Here it lies within the valence band."]}, {"from_charge": "0", "to_charge": "−1", "above_valence_edge_in_hse06_ev": 4.58, "below_conduction_edge_in_hse06_ev": 0.7}, {"from_charge": "−1", "to_charge": "0", "above_valence_edge_in_hse06_ev": 1.0, "below_conduction_edge_in_hse06_ev": 4.28}, {"from_charge": "−2", "to_charge": "−1", "above_valence_edge_in_hse06_ev": 3.36, "below_conduction_edge_in_hse06_ev": 1.92}], "u_by_charge_in_hse06_ev": {"0": 1.71, "−1": 2.59}, "states_in_hse06": [{"charge": "+1", "unpaired_electrons": 0, "lowest_of_the_charges_tried_at_fermi_levels": "below 0.89 eV", "formation_energy_in_r2scan_ev": 1.36, "correction_included_in_hse06_ev": 0.34, "bonds_of_the_added_V": "O at 1.69, O at 1.73, O at 1.77, O at 1.84, O at 1.97 Å", "shortest_new_or_shortened_unbridged_contacts_between_the_films_cations": ["Na21–Na22 at 3.73 Å"], "other_minima": [{"uncorrected_energy_over_this_in_hse06_ev": 0.25, "unpaired_electrons": 0}, {"uncorrected_energy_over_this_in_hse06_ev": 0.5, "unpaired_electrons": 2, "carriers": "some trapped elsewhere in the film"}], "unpaired_electrons_tried_in_either_method": [0, 2], "starts": {"HSE06": 3, "r²SCAN": 16}, "largest_force_ev_per_angstrom": 0.023, "relaxed_positions_of_atoms_that_moved_over_0.15_angstrom": {"Na1": [7.54, 2.54, 9.13], "Na2": [1.28, 5.91, 12.15], "Na5": [4.04, 11.27, 1.15], "Na6": [5.96, 7.31, 2.7], "Na9": [3.44, 5.29, 3.87], "Na10": [4.34, 3.77, 10.17], "Na12": [2.74, 6.4, 9.06], "Na17": [0.5, 6.5, 6.56], "Na21": [10.7, 3.52, 4.66], "Na22": [2.53, 2.56, 1.89], "Na23": [5.95, 3.59, 3.04], "O26": [8.97, 5.23, 5.34], "O27": [8.66, 7.23, 2.45], "O29": [9.92, 1.71, 5.53], "O30": [3.45, 9.98, 2.98], "O31": [9.61, 7.41, 7.89], "O35": [4.69, 10.19, 9.15], "O36": [2.49, 4.77, 1.57], "O37": [3.9, 2.97, 3.69], "O45": [10.86, 5.96, 9.89], "O54": [2.42, 7.78, 11.19], "O56": [0.75, -0.05, 10.99], "O59": [10.59, 6.42, 3.96], "O60": [2.68, 7.84, 7.38], "O61": [6.12, 1.31, 0.25], "O62": [4.63, 3.39, 0.67], "O63": [7.19, 5.83, 3.93], "O64": [5.46, 10.76, 4.38], "O65": [1.62, 8.23, 2.58], "O68": [9.26, 4.49, 2.55], "O69": [9.61, 4.8, 11.98], "O73": [4.05, 5.84, -0.24], "O74": [3.42, -0.29, 10.83], "O77": [5.6, 0.97, 9.81], "O78": [8.17, 0.58, 10.41], "O79": [1.18, 8.41, 5.28], "O80": [5.05, 5.43, 2.2], "O81": [7.32, 3.44, 1.2], "O84": [5.07, 8.14, 10.85], "Si86": [0.6, 8.16, 3.82], "Si96": [7.37, 5.07, 5.35], "Si99": [8.95, 3.59, 1.1], "Si104": [3.26, 8.37, 2.72], "Si106": [6.13, 2.97, 0.15], "Si107": [4.02, 4.9, 1.15], "V108": [8.98, 5.87, 3.48]}}, {"charge": "0", "unpaired_electrons": 1, "carriers": "on or beside the defect", "lowest_of_the_charges_tried_at_fermi_levels": "above 0.89 eV and below 2.60 eV", "formation_energy_in_r2scan_ev": 1.91, "bonds_of_the_added_V": "O at 1.73, O at 1.84, O at 1.85, O at 1.90, O at 2.02 Å", "shortest_new_or_shortened_unbridged_contacts_between_the_films_cations": ["Na21–Na22 at 3.77 Å"], "atoms_with_most_spin": [{"atom": "V108", "spin": 0.95}], "other_minima": [{"uncorrected_energy_over_this_in_hse06_ev": 0.09, "unpaired_electrons": 1}], "unpaired_electrons_tried_in_either_method": [1], "starts": {"HSE06": 2, "r²SCAN": 10}, "largest_force_ev_per_angstrom": 0.037, "relaxed_positions_of_atoms_that_moved_over_0.15_angstrom": {"Na1": [7.54, 2.53, 9.14], "Na2": [1.24, 5.94, 12.27], "Na4": [4.77, 7.9, 5.98], "Na5": [4.06, 11.26, 1.15], "Na6": [6.07, 7.29, 2.72], "Na9": [3.49, 5.31, 3.88], "Na10": [4.3, 3.79, 10.21], "Na12": [2.67, 6.37, 8.99], "Na17": [0.28, 6.43, 6.33], "Na21": [10.67, 3.55, 4.66], "Na22": [2.6, 2.55, 1.95], "Na23": [6.02, 3.7, 3.07], "O26": [8.96, 5.12, 5.44], "O27": [8.63, 7.24, 2.46], "O29": [9.93, 1.72, 5.57], "O30": [3.45, 9.98, 2.97], "O31": [9.62, 7.41, 7.88], "O35": [4.66, 10.18, 9.16], "O36": [2.5, 4.75, 1.6], "O37": [4.0, 2.99, 3.73], "O38": [3.43, 9.79, 5.69], "O45": [10.87, 5.95, 9.88], "O50": [9.75, 2.23, 0.99], "O54": [2.4, 7.78, 11.19], "O56": [0.79, -0.07, 10.98], "O59": [10.61, 6.42, 4.08], "O60": [2.76, 7.89, 7.38], "O61": [6.1, 1.29, 0.23], "O62": [4.63, 3.38, 0.68], "O63": [7.14, 5.82, 4.02], "O64": [5.47, 10.78, 4.33], "O65": [1.64, 8.19, 2.58], "O67": [3.33, 0.48, 4.31], "O68": [9.31, 4.4, 2.54], "O69": [9.62, 4.78, 11.98], "O73": [4.02, 5.82, -0.25], "O74": [3.45, -0.25, 10.86], "O76": [7.4, 9.34, 3.37], "O77": [5.63, 0.95, 9.78], "O78": [8.18, 0.55, 10.41], "O79": [1.23, 8.45, 5.27], "O80": [5.06, 5.46, 2.17], "O81": [7.32, 3.42, 1.19], "O84": [5.05, 8.12, 10.83], "Si85": [2.17, 9.08, 6.51], "Si86": [0.6, 8.14, 3.82], "Si93": [3.88, 10.63, 4.4], "Si96": [7.36, 5.05, 5.41], "Si99": [8.97, 3.57, 1.11], "Si104": [3.27, 8.36, 2.71], "Si106": [6.13, 2.96, 0.15], "Si107": [4.02, 4.89, 1.15], "V108": [8.97, 5.78, 3.53]}}, {"charge": "−1", "unpaired_electrons": 2, "carriers": "on or beside the defect", "lowest_of_the_charges_tried_at_fermi_levels": "above 2.60 eV and below 5.19 eV", "formation_energy_in_r2scan_ev": 3.96, "correction_included_in_hse06_ev": 0.22, "bonds_of_the_added_V": "O at 1.86, O at 1.86, O at 1.87, O at 1.90 Å", "atoms_with_most_spin": [{"atom": "V108", "spin": 1.81}], "unpaired_electrons_tried_in_either_method": [0, 2], "starts": {"HSE06": 1, "r²SCAN": 21}, "largest_force_ev_per_angstrom": 0.038, "relaxed_positions_of_atoms_that_moved_over_0.15_angstrom": {"Na2": [1.24, 5.9, 12.67], "Na17": [0.05, 6.32, 6.49], "O27": [8.59, 7.4, 2.15], "O50": [9.79, 2.18, 0.77], "O57": [6.37, 5.72, 6.66], "O58": [4.83, 5.48, 8.84], "O63": [7.46, 5.83, 4.29], "O68": [9.63, 4.29, 2.45], "Si99": [9.16, 3.57, 1.06]}}, {"charge": "−2", "unpaired_electrons": 3, "carriers": "on or beside the defect", "lowest_of_the_charges_tried_at_fermi_levels": "above 5.19 eV", "formation_energy_in_r2scan_ev": 8.33, "correction_included_in_hse06_ev": 1.03, "bonds_of_the_added_V": "O at 1.99, O at 1.99, O at 2.04, O at 2.05, Na at 3.53 Å", "atoms_with_most_spin": [{"atom": "V108", "spin": 2.67}], "unpaired_electrons_tried_in_either_method": [1, 3], "starts": {"HSE06": 1, "r²SCAN": 14}, "largest_force_ev_per_angstrom": 0.017, "relaxed_positions_of_atoms_that_moved_over_0.15_angstrom": {"Na2": [1.21, 5.87, 13.01], "Na17": [0.0, 6.3, 6.48], "Na18": [10.03, 1.63, 10.5], "Na20": [0.57, -2.61, 0.01], "O25": [6.74, 3.69, 5.23], "O26": [8.81, 4.71, 6.44], "O27": [8.36, 7.4, 2.11], "O36": [2.83, 4.76, 1.67], "O41": [9.91, 8.73, 3.86], "O42": [6.76, 9.35, 6.08], "O50": [9.78, 2.07, 0.63], "O57": [6.33, 5.8, 6.77], "O58": [4.79, 5.45, 8.93], "O59": [10.53, 6.13, 4.2], "O62": [4.93, 3.46, 0.68], "O63": [7.5, 6.15, 4.49], "O68": [9.88, 4.14, 2.38], "O69": [9.93, 4.77, 11.89], "O73": [4.39, 5.99, -0.05], "O76": [7.39, 9.41, 3.46], "O81": [7.6, 3.55, 1.17], "O83": [7.71, 11.6, 4.85], "Si86": [0.49, 7.83, 3.91], "Si90": [5.22, 4.88, 7.54], "Si96": [7.49, 5.14, 5.71], "Si99": [9.29, 3.5, 1.02], "Si106": [6.43, 3.05, 0.14], "V108": [8.88, 5.73, 3.06]}}], "notes_on_the_results": {"warnings": ["HSE06 often shares a hole between two O in silica, as at five of our six sites of Al there, where spin resonance finds it on one."]}}